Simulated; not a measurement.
{"formula": "La3Pd5Al6", "space_group": "Pmmn", "property": "orbital make-up of the electronic states", "method": {"name": "r²SCAN, with Löwdin's projections of the states", "program": "our DFT code", "known_error": "In our tests on 61 crystals, our DFT code and VASP agreed within 0.05 eV on a centre and 1 point on a share nine times in ten, but another choice of orbitals often changes a share by 10 to 60% of itself, and typically moves a centre by 0.1 eV, or by 0.3 for an early metal's d and 0.7 for a metal's p."}, "notes": ["Our DFT code projects the states on free atoms' orbitals, made orthogonal by Löwdin's method, and our own script averages over energy, so counts and shares are approximate.", "A shell's centre is the mean energy of the middle 80% of its filled states, over all its element's atoms, and its marks are the means around their 10% and 90% points. Its count includes its share of the bonds, so a formally empty shell has one too.", "Energies are from the Fermi level, and states are counted down to −12 eV, or −17 for La 5d and Al 3p. A shell may have gaps between its marks, so its centre is a mean and needn't be a level. Weight in a distant band can pull a mark far out, and the centre too.", "Densities of states are of both spins, and are converged to about 5%, except beside narrow peaks and in dips. Those at the Fermi level are averaged over about 0.1 eV, so beside a steep edge they take in its tail.", "The rest of the states lies in shells that aren't named, such as most elements' outer s, or in no orbital, as between the atoms. Most metals' empty p shells aren't projected on, so their neighbours' counts and shares take in part of that weight.", "The d shell of La is wide enough to take in part of the neighbours' states, so its weight in the filled states and at the Fermi level can be too high.", "The f shell of La is empty in the free atom, so its count is mixed in from other states, and its weight in the filled states and at the Fermi level depends much on the projection."], "structure": {"origin_choice": 2, "cell": {"a": 4.355, "b": 12.981, "c": 9.707}, "sites": [["La", "2a", 0.25, 0.25, 0.234], ["La", "4e", 0.25, 0.5563, 0.2557], ["Pd", "2a", 0.25, 0.25, 0.6954], ["Pd", "4e", 0.25, 0.1373, 0.9604], ["Pd", "4e", 0.25, 0.5909, 0.6312], ["Al", "2b", 0.25, 0.75, 0.0663], ["Al", "2b", 0.25, 0.75, 0.4715], ["Al", "4e", 0.25, 0.1009, 0.5128], ["Al", "4e", 0.25, 0.5653, 0.9215]], "relaxed_in": "r²SCAN", "starting_structure": "a calculated one from the Alexandria database"}, "values": {"filled_shells": {"La 5d": {"electrons_per_atom": 2.2, "centre_eV": -2.56, "lower_mark_eV": -6.0, "upper_mark_eV": -0.3}, "La 4f": {"electrons_per_atom": 0.2, "centre_eV": -1.96, "lower_mark_eV": -4.5, "upper_mark_eV": -0.2}, "Pd 4d": {"electrons_per_atom": 9.3, "centre_eV": -3.59, "lower_mark_eV": -4.8, "upper_mark_eV": -2.4}, "Al 3p": {"electrons_per_atom": 2.1, "centre_eV": -2.87, "lower_mark_eV": -6.6, "upper_mark_eV": -0.4}}, "states_at_the_fermi_level_per_eV_per_atom": 0.47, "mean_states_per_eV_per_atom_in_ranges_from_the_fermi_level": {"−1.5 to 0 eV": 0.5, "−0.3 to 0 eV": 0.53, "0 to 0.3 eV": 0.5, "0 to 1.5 eV": 0.52}, "shares_at_the_fermi_level_percent": {"Al 3p": 42, "La 5d": 29, "Pd 4d": 13, "La 4f": 4, "the rest": 12}, "states_at_the_fermi_level_per_eV_per_atom_of_its_element": {"La 5d": 0.65, "La 4f": 0.077, "Pd 4d": 0.18, "Al 3p": 0.46}}, "ground_state": {"method": "r²SCAN", "program": "our DFT code", "energy_above_hull_meV_per_atom": 55, "magnetic_order": "none"}, "notes_on_the_results": {"notes": ["Within 1.5 eV of the Fermi level the density of states, per eV and atom and averaged over about 0.1 eV, is highest (0.70) at +0.95 eV. Within 1.5 eV of the Fermi level it is lowest (0.33) at the lower end of that range."]}, "run_times": {"this_property": ["Our DFT code, r²SCAN single point with density of states (28 atoms, 96 k-points, 525-point k-mesh for the density of states): 2.1 min on 16 vCPUs (Intel Xeon)."]}}